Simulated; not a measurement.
{"film": "amorphous InGaZnO₄", "defect": "one added H", "method": "Plane-wave PAW DFT in VASP 6.6.1, with the potentials In_d, Ga_d_GW, Zn, O and H, at 450 eV, in a periodic amorphous cell of about 72 metal atoms, made self-consistent at the one k-point (¼, ¼, ¼). Each run begins with a rough one in PBEsol, which in a charged cell gives a BRMIX warning, as it starts from neutral atoms. Every run is a single point at a structure that r²SCAN relaxed in our DFT code, in a cell that a learned potential had quenched. A defect's structure is a minimum from a search about one site. It needn't be the lowest there, nor its charge the stable one. The cell has one defect for about 100 O, and a uniform background cancels any charge. Its O are matched to the perfect film's by the least movement, which also names any vacant site, and a distance from the defect is from the nearest of that site and its H. r²SCAN and LAK are meta-GGAs, and HSE06 is a screened hybrid. A quadrupole coupling, as NMR sees it, is C_Q = eQV_zz/h, where V_zz is the largest principal value in size of the electric field gradient at the nucleus, with the atoms at rest and no spin. η is that tensor's asymmetry, from 0 to 1, and near 1 the sign of C_Q means little. Q is 2.85783 for ²H, −25.58 for ¹⁷O, 772 for ¹¹⁵In, 107 for ⁷¹Ga and 122 for ⁶⁷Zn, in mb (Pyykkö, Mol. Phys. 116, 1328, 2018), the last good to 8%. The cores are frozen, so their polarisation is left out. The atoms described are any H, any hydroxyl's O, the nearest metal to any H on metal and, where electrons are trapped, the nearby metal or pair of metals whose spheres gain most s electrons in r²SCAN. Beside an H, those must also match the metals that hold the electrons in our DFT code. If that leaves no O or no metal, the most changed one is added, which is that within 4 Å whose 1s level the defect moves most, up or down. In, Ga and Zn count as bonded to O within 2.65, 2.35 and 2.5 Å, and to H within 2.45, 2.2 and 2.25, and H to O within 1.3.", "film's_making": "The film is modelled by 8 cubic, periodic and stoichiometric cells of 168 atoms, with no surface and no hydrogen of their own. A learned potential cooled each from a melt, at 10 K/ps from 1,900 to 700 K, at no pressure. r²SCAN relaxed the cells to zero pressure, though a cube keeps a shear stress of about 1 GPa, and aged them: it put a vacancy (neutral, and +2) or a proton at each O, or a hydride beside each metal atom, relaxed, undid that and relaxed again, and kept any form that was over 0.04 eV lower with no O–O or metal–metal bond. A wider search can still find lower ones. A sputtered or ALD film isn't made so, and its structure may differ.", "known_errors": "Against PySCF's r²SCAN with all electrons in 11 small molecules, the gradients at In, Ga and Zn were on average 10 to 12% too small with the usual potentials, and 2 to 4% with semicore ones, which free the next s and p shells. With either they were about 4% too small at O, and 3% too large at H. In four cells of amorphous InGaZnO₄, semicore potentials raised In's by 10%, Ga's by 9% and Zn's by 4%. No value here is corrected for that. In five defects' cells with the usual potentials, a cutoff of 600 eV or four k-points moved an element's in r²SCAN by under 1% on average. No larger cell was tried, and no second code has repeated a film.", "lab_check": "Against seven measured couplings of Zn, Ga and O in crystalline oxides and hydroxides, r²SCAN's median miss was 20%, which misses our bar of 15%, LAK's 20% and HSE06's 18%. r²SCAN's were 20 to 26% too small at three Ga, 43% at the one Zn, and up to 17% too large at three O. With semicore potentials, which we tried afterwards, its median miss was 18%. We found none at In or H, or in a film.", "series": "Quadrupole couplings: added H atoms in amorphous InGaZnO₄", "cell": {"name": "cell 3, site 145", "atoms_with_no_defect": "In24 Ga24 Zn24 O96", "side_Å": 12.92, "film's_density_g/cm³": 5.84}, "charge": "−1", "hydrogen_is": "H on metal", "atoms_within_4_Å_of_the_defect_or_described_below,_by_their_numbers_in_this_cell,_xyz_in_Å": "H 168: 0.00 0.00 0.00; Ga 45: 1.17 -0.98 -0.47; Zn 66: -1.04 0.94 -1.08; O 80: 0.08 2.45 -0.97; O 90: 2.28 -1.18 0.93; O 140: -1.58 -0.62 -2.28; O 142: 0.47 -2.64 -0.96; Zn 48: 1.35 2.52 0.41; O 164: -2.66 0.62 1.27; O 101: 2.26 -0.72 -1.98; O 145: -0.51 -1.30 2.82; Zn 68: -1.43 0.63 2.75; Zn 60: -1.45 -2.51 -1.58; O 132: -2.27 -2.59 0.10; O 115: -2.74 1.94 -1.10; O 86: 2.67 2.03 1.73; O 122: 0.41 1.13 3.70; O 151: 2.79 2.55 -0.99; In 11: -3.64 -1.19 0.88; Zn 64: -0.09 -3.95 0.54", "about_this_form": ["This form is a minimum in r²SCAN, but not in HSE06. Relaxing it in HSE06 in our DFT code led to another structure, with a move of 0.7 Å. All values here, HSE06's included, are at r²SCAN's structure.", "This form came from a search for H on metal, which usually isn't the lowest at this charge: in r²SCAN a hydroxyl beside a metal–metal bond is often lower."], "nuclei": [{"nucleus": "²H of atom 168", "is": "an H on metal", "neighbours_(and_how_many_O_each_metal_has)": "Ga at 1.60 Å (3 O), Zn at 1.77 Å (3 O); nearest O at 2.64 and 2.73 Å", "C_Q_MHz": {"r²SCAN": 0.077, "LAK": 0.08, "HSE06": 0.079}, "η": {"r²SCAN": 0.28, "LAK": 0.27, "HSE06": 0.29}}, {"nucleus": "¹⁷O of atom 80", "is": "the most changed O within 4 Å", "neighbours_(and_how_many_O_each_metal_has)": "Zn at 1.88 Å (4 O), Zn at 1.89 Å (3 O), In at 2.18 Å (6 O)", "from_the_defect_Å": 2.64, "in_the_perfect_film": "Ga at 1.84 Å (4 O), Zn at 1.87 Å (4 O), Zn at 1.92 Å (4 O)", "moved_from_there_Å": 1.83, "in_the_perfect_film_in_r²SCAN": {"C_Q_MHz": 5.53, "η": 0.59}, "C_Q_MHz": {"r²SCAN": 4.16, "LAK": 3.86, "HSE06": 4.29}, "η": {"r²SCAN": 0.14, "LAK": 0.18, "HSE06": 0.1}}, {"nucleus": "⁷¹Ga of atom 45", "is": "the nearest metal to an H on metal", "neighbours": "O at 1.80, 1.86 and 1.87 Å; H at 1.60 Å; nearest metal In at 2.95 Å", "from_the_defect_Å": 1.6, "in_the_perfect_film": "O at 1.82, 1.84, 1.87 and 1.88 Å; nearest metal In at 2.98 Å", "moved_from_there_Å": 0.32, "in_the_perfect_film_in_r²SCAN": {"C_Q_MHz": 10.0, "η": 0.98}, "C_Q_MHz": {"r²SCAN": 12.2, "LAK": 12.1, "HSE06": 12.4}, "η": {"r²SCAN": 0.1, "LAK": 0.11, "HSE06": 0.1}}], "other_atoms_within_4_Å": {"columns": "the atom (and its neighbours), its distance from the defect in Å, C_Q in MHz in the perfect film in r²SCAN, the same here in r²SCAN, LAK and HSE06, and η here in r²SCAN", "rows": ["Zn 66 (3 O and 1 H, was 4 O) 1.77 -26.0 35.6 36.2 36.2 0.40", "O 90 (InGa2) 2.73 4.59 5.07 4.68 5.27 0.25", "O 140 (GaZn3) 2.84 -3.90 -3.30 -3.14 -3.41 0.46", "O 142 (InGaZn2) 2.85 -2.95 -2.29 -2.21 -2.38 0.78", "Zn 48 (4 O) 2.88 -14.5 -31.9 -31.9 -34.2 0.74", "O 164 (InGaZn, was InGaZn2) 3.01 2.67 5.45 5.17 5.62 0.23", "O 101 (In2Ga) 3.09 5.88 6.12 5.75 6.34 0.40", "O 145 (Ga2Zn) 3.15 4.94 4.93 4.68 5.05 0.60", "Zn 68 (5 O) 3.16 -14.5 -18.4 -18.8 -19.1 0.25", "Zn 60 (4 O) 3.30 17.8 14.0 14.3 14.5 0.92", "O 132 (In2Zn, was In2Zn2) 3.44 2.49 3.21 2.91 3.45 0.47", "O 115 (InGaZn2) 3.54 3.03 2.46 2.29 2.61 0.88", "O 86 (In2Zn2) 3.78 2.04 -1.89 -1.75 2.03 0.99", "O 122 (InGaZn2) 3.89 -1.55 -1.62 -1.47 -1.73 0.45", "O 151 (In3Zn) 3.91 3.08 3.28 3.03 3.50 0.21", "In 11 (6 O) 3.93 -178 119 118 125 0.89", "Zn 64 (4 O, was 5 O) 3.99 10.5 19.3 19.9 19.4 0.21"]}, "run_times": ["r²SCAN ground state, with core levels and field gradients, in VASP, 2 runs (168 to 169 atoms): 440 to 478 s each on 16 vCPUs (AMD EPYC).", "LAK ground state, with core levels and field gradients, in VASP (169 atoms): 637 s on 16 vCPUs (AMD EPYC).", "HSE06 ground state, with core levels and field gradients, in VASP (169 atoms): 2,485 s on 16 vCPUs (AMD EPYC)."]}